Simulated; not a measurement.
{"formula": "NbMo", "space_group": "Pm-3m", "property": "Bader charges", "method": {"name": "r²SCAN, with Bader's analysis of the density", "program": "our DFT code", "known_error": "In our tests on over 100 crystals, our DFT code's and VASP's mean charges of an element differed by 0.01 e in the median, and by about 0.3 e at most, in perchlorates, where our DFT code's match a calculation with all the electrons."}, "notes": ["A Bader charge is not an oxidation state: in a salt it's usually smaller, and in an alloy it also counts how the atoms share the space.", "Our own script averages the atoms' charges, and gives any maximum of the density on a bond between two like atoms of a non-metal or metalloid to those atoms.", "Electrons between the atoms, as in an electride, count as an atom's unless the density has a maximum there."], "values": {"mean_charges_e": {"Nb": 0.57, "Mo": -0.57}, "mean_basin_volumes_Å3": {"Nb": 15.1, "Mo": 18.3}}, "structure": {"cell": {"a": 3.219}, "sites": [["Nb", "1a", 0, 0, 0], ["Mo", "1b", 0.5, 0.5, 0.5]], "relaxed_in": "r²SCAN", "starting_structure": "a calculated one from the Open Quantum Materials Database"}, "ground_state": {"method": "r²SCAN", "program": "our DFT code", "energy_above_hull_meV_per_atom": 0, "magnetic_order": "none"}, "run_times": {"this_property": ["Our DFT code, r²SCAN single point with Bader charges (2 atoms, 6,912 k-points): 11 s on 4 vCPUs (Intel Xeon)."]}}